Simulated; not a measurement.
{"formula": "RbH", "space_group": "Fm-3m", "property": "relaxed structure and ground state", "method": {"name": "optB86b-vdW", "program": "VASP 6.6.1", "in_general": "The crystal is relaxed with density functional theory in VASP, a plane-wave PAW code, using optB86b-vdW, a nonlocal van der Waals functional, with spin. DFT starts from a learned potential's guess (PET-MAD or PET-OMat) where that lies near the starting structure, and from the starting structure too where the guess goes far. A few collinear magnetic orders are tried wherever a moment survives, and the relaxation keeps the starting symmetry unless such an order lowers it. All this is at 0 K, for perfectly ordered crystals, without zero-point energy, spin–orbit coupling or a Hubbard U. VASP gives the energies, forces and stresses, and our own optimiser moves the atoms and the cell, with the stress corrected for the finite cutoff."}, "structure": {"cell": {"a": 5.946}, "sites": [["Rb", "4a", 0, 0, 0], ["H", "4b", 0.5, 0.5, 0.5]], "relaxed_in": "optB86b-vdW", "starting_structure": "a measured one, of the deuterated compound, from the Crystallography Open Database", "before_relaxation": {"space_group": "Fm-3m", "cell": {"a": 6.026}, "sites": [["Rb", "4a", 0, 0, 0], ["H", "4b", 0.5, 0.5, 0.5]]}}, "values": {"volume_Å3_per_atom": 26.27, "density_g_per_cm3": 2.73, "formation_energy_eV_per_atom": -0.264, "band_gap_eV": 2.89, "least_direct_gap_eV": 2.89, "magnetic_order": "none"}, "measured": ["Measured at 298 K: a = 6.026 Å (Fahlquist et al., Journal of the American Chemical Society, 2011; COD 4106785). That crystal had deuterium in place of hydrogen. The relaxed volume is 3.9% smaller."], "notes_on_the_results": {"notes": ["Relaxed RbH: space group Fm-3m, 2 atoms in the primitive cell, 26.27 Å³ per atom, 2.73 g/cm³", "Neighbours: Rb has 6 H at 2.97 Å [RbH₆ octahedron]. H has 6 Rb at 2.97 Å.", "Formation energy: −0.264 eV per atom, from bcc Rb (space group Im-3m) and H₂ molecules.", "Magnetism: no moments survive from a start with parallel spins.", "Band gap (optB86b-vdW): 2.89 eV, direct, at L."]}, "run_times": {"this_calculation": ["VASP, optB86b-vdW single point (2 atoms, 5×5×5 k-mesh, spin-polarised, light settings): 19 s on 16 vCPUs (AMD EPYC).", "The learned potential PET-OMat, finite-difference Hessian to precondition DFT's relaxation, 2 runs (2 atoms): 7 to 8 s each on 4 vCPUs (Intel Xeon).", "VASP, optB86b-vdW relaxation, 2 runs (2 atoms, 3 steps): 32 s (7×7×7 k-mesh) and 35 s (5×5×5 k-mesh) on 16 vCPUs (AMD EPYC).", "VASP, optB86b-vdW single point with band energies (2 atoms, 6×6×6 k-mesh, bands at 50 k-points): 22 s on 16 vCPUs (AMD EPYC).", "Together these used 30 vCPU-minutes."]}}